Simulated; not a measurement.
{"formula": "BaMn2O3", "space_group": "Immm", "property": "infrared spectrum", "method": {"name": "r²SCAN+U (U = 1.7 eV on Mn), from the harmonic vibrations at Γ and the Born charges, with those charges from Berry phases, and with the electronic permittivity in HSE06", "program": "dft", "known_error": "In our tests of r²SCAN on 200 measured infrared and Raman lines of 41 crystals, half of the frequencies were within 1.6% and nine in ten within 7%, soft ones worst, but no intensity was compared with a measurement; none of those tests was on a magnet."}, "notes": ["In our tests HSE06's electronic permittivity was 5% below the measured one in MnO, and 7 to 25% below PBEsol+U's in four oxides.", "By symmetry, the optical modes are 2Ag + 2B2g + 2B3g, seen in Raman spectra alone; and 3B1u + 3B2u + 3B3u, seen in infrared spectra alone.", "Only a few kinds of bond are examined in naming a mode's motion, so it may also stretch others.", "The magnetic order has less symmetry than the atoms, and the modes are averaged over its domains, so any splitting that it causes is left out.", "The lines are at their harmonic, transverse frequencies. Stability away from Γ wasn't calculated. Intensities are areas, averaged over directions and for a mole of the formula as it's written. A relative one has the largest as 100, and is null where symmetry forbids the line. Brackets give the direction of the field that is absorbed. Only the main shares of the kinetic energy are given.", "The remaining notes are on the crystal's structure and ground state.", "In our tests on oxides of divalent Mn or Ni, the gap in r²SCAN with a U was mostly too narrow, by up to 1.8 eV.", "r²SCAN+U can choose the wrong magnetic order, or give one to a crystal that really has none."], "caution": "Some of these results are doubtful; see the notes after them.", "values": {"infrared_active_lines": 9, "strongest_line_cm-1": 224, "its_intensity_km_per_mol": 914, "total_intensity_km_per_mol": 3750, "highest_polar_longitudinal_frequency_cm-1": 581, "lines": [{"frequency_cm-1": 90, "symmetry": "B3u (∥ a)", "relative_intensity": 8, "raman_active": false, "kinetic_energy": "Ba 52%, Mn 37%"}, {"frequency_cm-1": 117, "symmetry": "B2u (∥ b)", "relative_intensity": 12, "raman_active": false, "kinetic_energy": "Ba 53%, Mn 32%"}, {"frequency_cm-1": 143, "symmetry": "B1u (∥ c)", "relative_intensity": 21, "raman_active": false, "kinetic_energy": "Ba 52%, Mn 25%, O 23%"}, {"frequency_cm-1": 155, "symmetry": "B3u (∥ a)", "relative_intensity": 17, "raman_active": false, "kinetic_energy": "O 96%"}, {"frequency_cm-1": 170, "symmetry": "B2g", "relative_intensity": null, "raman_active": true, "kinetic_energy": "Mn 94%"}, {"frequency_cm-1": 201, "symmetry": "B3g", "relative_intensity": null, "raman_active": true, "kinetic_energy": "Mn 98%"}, {"frequency_cm-1": 224, "symmetry": "B2u (∥ b)", "relative_intensity": 100, "raman_active": false, "kinetic_energy": "O 78%, Mn 22%"}, {"frequency_cm-1": 254, "symmetry": "Ag", "relative_intensity": null, "raman_active": true, "kinetic_energy": "Mn 97%"}, {"frequency_cm-1": 309, "symmetry": "B2u (∥ b)", "relative_intensity": 41, "raman_active": false, "kinetic_energy": "O 91%", "motion": "stretches Mn–O"}, {"frequency_cm-1": 311, "symmetry": "B3u (∥ a)", "relative_intensity": 99, "raman_active": false, "kinetic_energy": "O 76%, Mn 24%", "motion": "stretches Mn–O"}, {"frequency_cm-1": 326, "symmetry": "B1u (∥ c)", "relative_intensity": 85, "raman_active": false, "kinetic_energy": "O 64%, Mn 35%", "motion": "stretches Mn–O"}, {"frequency_cm-1": 331, "symmetry": "Ag", "relative_intensity": null, "raman_active": true, "kinetic_energy": "O 97%"}, {"frequency_cm-1": 403, "symmetry": "B2g", "relative_intensity": null, "raman_active": true, "kinetic_energy": "O 94%", "motion": "stretches Mn–O"}, {"frequency_cm-1": 430, "symmetry": "B3g", "relative_intensity": null, "raman_active": true, "kinetic_energy": "O 98%", "motion": "stretches Mn–O"}, {"frequency_cm-1": 513, "symmetry": "B1u (∥ c)", "relative_intensity": 27, "raman_active": false, "kinetic_energy": "O 97%", "motion": "stretches Mn–O"}]}, "structure": {"cell": {"a": 3.546, "b": 4.381, "c": 10.973}, "sites": [["Ba", "2a", 0, 0, 0], ["Mn", "4i", 0, 0, 0.312], ["O", "2c", 0.5, 0.5, 0], ["O", "4j", 0.5, 0, 0.2043]], "relaxed_in": "r²SCAN+U (U = 1.7 eV on Mn)", "starting_structure": "a measured one from the Crystallography Open Database"}, "ground_state": {"method": "r²SCAN+U", "program": "dft", "energy_above_hull_meV_per_atom": 0, "magnetic_order": "antiferromagnetic"}, "notes_on_the_results": {"notes": ["The second strongest line, at 311 cm⁻¹, is 99% as strong as the strongest, so a small error could make them change places.", "The Born charges, as means over directions and each element's atoms, are 2.88 for Ba, 2.10 for Mn and −2.36 for O. A line's dipole needn't follow from the mean Born charges, since their principal values run from −2.83 to −1.88 for O.", "The remaining notes are on the crystal's structure and ground state.", "In its magnetic order, a distortion strains the crystal by up to 0.4%, which is averaged out in the structure that is given."]}, "run_times": {"this_property": ["r²SCAN+U finite-difference Γ-point phonons with their ground state (12 atoms, 96 k-points, spin-polarised): 89 s on 16 vCPUs (AMD EPYC).", "r²SCAN+U single point with Berry-phase polarisation (12 atoms, 5×5×5 k-mesh, spin-polarised): 18 s on 4 vCPUs (AMD EPYC).", "r²SCAN+U single point with Berry-phase polarisation, 10 runs (12 atoms, 5×5×5 k-mesh, spin-polarised): 17 to 22 s each on 16 vCPUs (AMD EPYC), summing to 3.3 min.", "HSE06 single point (12 atoms, 30 k-points, spin-polarised): 27 s on 16 vCPUs (AMD EPYC).", "HSE06 DFPT permittivity and Born charges with their ground state (12 atoms, 30 k-points, further k-points of its own for the field's response, spin-polarised): 5.5 min on 16 vCPUs (AMD EPYC).", "Together these used 2.9 vCPU-hours."]}}